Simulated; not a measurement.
{"formula": "SiO2", "space_group": "P4_32_12", "property": "relaxed structure and formation energy", "method": {"name": "r²SCAN", "program": "dft", "known_error": "On oxides and halides in our tests, it missed measured formation enthalpies by 0.07 eV per atom and volumes by 1% on average."}, "notes": ["A learned potential took the relaxation's first steps, and DFT finished it. No distortion of lower symmetry was looked for, except any that an order of spins or orbitals brings, so the crystal may be unstable against one.", "The hull is built from a list of measured and predicted phases of these elements, in the same method. Most of those were relaxed by a learned potential and then loosely by DFT, which in a few left the potential's cell as it was.", "A label such as Si1 counts that element's sites, in the structure's order.", "The formation energy is relative to diamond Si and O₂ molecules.", "A real form can lie above another if it is made at high pressure or temperature. DFT can also misrank two forms, as r²SCAN puts rutile above anatase, and hcp Co above bcc.", "The gap in r²SCAN is typically 20 to 30% too narrow, by our tests."], "caution": "Some of these results are doubtful; see the notes after them.", "values": {"formation_energy_eV_per_atom": -3.011, "energy_above_hull_meV_per_atom": 11, "cohesive_energy_eV_per_atom": 6.46, "band_gap_eV": 6.36, "gap_is_direct": false, "least_direct_gap_eV": 6.4, "density_g_per_cm3": 2.44, "volume_Å3_per_atom": 13.6, "magnetic_order": "none", "dimensions_of_bonding": 3, "is_polar": false, "nearest_neighbours_Å": {"Si–O": 1.61}, "neighbours": {"Si1": "4 O at 1.61 Å [SiO₄ tetrahedron]", "Si2": "4 O at 1.61 Å [SiO₄ tetrahedron]", "O1": "2 Si at 1.61 Å (152° apart)", "O2": "2 Si at 1.61 Å (149° apart)", "O3": "2 Si at 1.61 Å (160° apart)"}, "shortest_distances_of_other_pairs_Å": {"Si–Si": 3.1}, "lowest_mixture_of_other_formulas": [{"formula": "Si6O13", "space_group": "C2/m", "share_of_atoms": 0.745, "formation_energy_eV_per_atom": -2.693, "structure_is_from": "the Materials Project"}, {"formula": "Si5O8", "space_group": "P1", "share_of_atoms": 0.255, "formation_energy_eV_per_atom": -2.453, "structure_is_from": "the Materials Project"}], "energy_above_that_mixture_meV_per_atom": -379}, "measured": ["Measured at 293 K: a = 7.446 Å and c = 8.584 Å (Grosskreuz and Marler, Zeitschrift für Kristallographie - New Crystal Structures, 2023; COD 8107522). The relaxed volume is 2.9% larger. In the measured cell, the relaxed fractional coordinates put every atom within 0.09 Å of its measured place.", "Measured on SiO2 (phase not stated): band gap 9.0 eV (300 K).", "Measured on SiO2 (quartz, P3121): band gap 9.0 eV (approximate).", "Measured on SiO2 (phase not stated): band gap 9.0 eV (indirect).", "Measured on SiO2 (α-tridymite): cohesive energy 6.3675 eV per atom (0 K).", "Measured on SiO2 (phase not stated): cohesive energy 433 kcal/mol.", "Measured on SiO2 (hexagonal): density 2650 kg/m³ (298 K).", "Measured on SiO2 (hexagonal quartz-like): density 2.65 g/cm³.", "Measured on SiO2 (amorphous, fused quartz): density 2200 kg/m³ (298 K).", "Measured on SiO2 (α): formation enthalpy -910.7 kJ/mol (single crystal, 298.15 K, calorimetry).", "Measured on SiO2 (P3221): formation enthalpy -910.6 kJ/mol (298.15 K, CODATA key value).", "Measured on SiO2 (α-tridymite): formation enthalpy -909 kJ/mol.", "Measured on SiO2 (P42/mnm): optical gap 8.75 eV (single crystal, 290 K, optical absorption threshold).", "Measured: volume 13.22 Å³/atom (293 K, diffraction).", "Measured: volume 13.34 Å³/atom (diffraction)."], "structure": {"cell": {"a": 7.527, "c": 8.645}, "sites": [["Si", "4a", 0.085, 0.085, 0], ["Si", "8b", 0.1194, 0.6749, 0.999], ["O", "8b", 0.0576, 0.3753, 0.404], ["O", "8b", 0.1191, 0.8836, 0.4521], ["O", "8b", 0.1359, 0.2057, 0.1469]], "relaxed_in": "r²SCAN", "before_relaxation": {"source": "a measured one from the Crystallography Open Database", "space_group": "P4_32_12", "cell": {"a": 7.446, "c": 8.584}, "sites": [["Si", "4a", 0.0898, 0.0898, 0], ["Si", "8b", 0.1189, 0.6718, 0.999], ["O", "8b", 0.0512, 0.3734, 0.4014], ["O", "8b", 0.1156, 0.8778, 0.4434], ["O", "8b", 0.1407, 0.1983, 0.1526]]}}, "notes_on_the_results": {"notes": ["In a separate calculation of its elastic constants at 0 K, a strain lowered the structure's energy, so it came out mechanically unstable. These values are for it undistorted.", "The crystal lies 11 meV per atom above another structure of this formula, a measured one (COD 9005017) in space group P3_221. That structure has a formation energy of −3.021 eV per atom and 12.6 Å³ per atom, and is listed with 9 atoms in its primitive cell. On its own mesh of k-points, that structure's gap is 6.6 eV in r²SCAN.", "No moments survive from a start with parallel spins.", "The band gap is indirect, from X to Γ. The least direct gap lies at Γ."]}, "run_times": {"relaxation_and_ground_state": ["The learned potential PET-MAD, first guess at the structure, which DFT may not use (36 atoms): 13 s on 4 vCPUs (AMD EPYC).", "r²SCAN single point (36 atoms, 3×3×3 k-mesh, spin-polarised): 75 s on 4 vCPUs (Intel Xeon 6975P-C).", "r²SCAN single point (36 atoms, 5×5×5 k-mesh): 9 s on 16 vCPUs (AMD EPYC).", "r²SCAN relaxation (36 atoms, 3×3×3 k-mesh, 4 steps): 16 s on 16 vCPUs (AMD EPYC).", "r²SCAN single point with band energies (36 atoms, 3×3×3 k-mesh, bands at 34 k-points): 54 s on 4 vCPUs (AMD EPYC).", "r²SCAN single point with band energies (36 atoms, 3×3×3 k-mesh, bands at 15 k-points): 9 s on 16 vCPUs (AMD EPYC).", "Together these used 19 vCPU-minutes."]}}